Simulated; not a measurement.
{"what": "The least recoil energy that knocks Br off a surface, as in sputtering and in the ion step of plasma atomic layer etching", "surface": "bare Si(100), with buckled dimers (p(2×2)), then modified (added Br: 12 in the cell, or 10.2 per nm²)", "kick": "It's given to the Br atom, along the outward normal.", "series": "Other records change the material, its ending, the modifier, its coverage, the kicked atoms or the angle.", "method": "Born–Oppenheimer molecular dynamics in plane-wave PAW DFT, with r²SCAN in VASP, a cutoff of 400 eV and no dipole correction. It has a shifted 2×2 mesh, Gaussian smearing of 0.08 eV, whose free energy it follows, and the PAW files Br, H and Si.", "search": "The kicked atoms are given one common velocity, and the rest start still, at 0 K. Velocity Verlet moves them on VASP's forces, with no thermostat and a time step that keeps each move under about 0.1 Å. As bonds stretch, the electrons are solved again from spin-polarised starts, and a lower state is taken. A trial near the threshold then goes back to about where that state became the lower. The energy that it still gains is added to the outward motion of the kicked atoms and their ligands. A trial ends once the leading atom has turned back, or has come clear, with whatever it carries, by 2.5 Å more than the covalent radii's sum and at least 4 Å, or by 0.8 Å less once it's over the whole slab and pulled by under 0.2 eV/Å. One that does neither in 1.6 ps or 700 steps, or that nears the slab's next image, counts as not leaving. One that is clear counts as leaving if it has energy to spare. That is its kinetic energy along the normal, less the binding that remains and the numerical drift of the total energy, of which a hot molecule, or one with atoms that weren't kicked, is charged only its rise's share. The binding comes from the slab and the fragment calculated apart, each neutral and as it stands. Kicks are tried until one that takes it off and one that doesn't lie within 6%. That assumes that a stronger kick never does less, which can fail where the atom runs into others or can take them with it. Where that seemed likely, a weaker kick was tried too.", "limits": "This is one site and one direction, and counts only the first flight. What leaves is taken to be neutral, and the electrons stay in their lowest state that was found. Their total spin is free to change, which a real flight may be too quick for, and would then cost more. There are no vibrations, which would spread the threshold, and no spin–orbit coupling, which would lower it for a heavy open-shell atom. It isn't the ion energy at which sputtering begins, since an ion passes on only part of its energy, and that has to be turned outwards.", "check_against_measurements": "Three thresholds in r²SCAN were checked against electron-beam damage. A threshold's largest part is the energy to free an atom, which was checked by 24 elements' cohesive energies, without zero-point or spin–orbit terms. In r²SCAN those are a mean of 0.36 eV (6%) off, and the differences between elements 0.51 eV (25%), of which 94% have the right sign. The three thresholds meet the marks that were set beforehand, but those differences miss theirs, of 20%, so a comparison between elemental solids is rough. Its bonds to other elements weren't checked.", "slab": "Br₁₂H₁₆Si₅₆, over 118 Å². The slab was cut from the bulk crystal, with 7 atomic layers and an H-capped back. The lowest 2 layers and their H are held. Of the surface before its modification: The p(2×2) buckling stands in for the real face's closely related c(4×2). The modified layer is the lowest, in r²SCAN+rVV10 in our DFT code, of those that learned potentials proposed after 11,281 trial structures. A plasma leaves a layer that is less ordered, and often thicker. Its lattice is r²SCAN+rVV10's, from our DFT code. Its free atoms were relaxed in r²SCAN in VASP, to a largest force of 0.03 eV/Å.", "threshold_in_r²SCAN": {"eV": 2.95, "between_eV": [2.92, 3.014], "found": "where the spare energy vanishes, by interpolation", "the_Br_leaves_just_above_it_as": "Br₃Si"}, "the_kicked_atoms": {"about": "In r²SCAN, before the kick. Bonds are judged by distance, up to 1.25 times the covalent radii's sum, but none is counted between a compound's cations, and only one for an H on a non-metal. Bader's charges scatter by about 0.1 e between like atoms, and divide a bond between the host's own atoms unreliably.", "kicked_mass_Da": 79.9, "depth_of_the_Br_under_the_highest_atom_Å": 0.0, "bonds_to_the_rest_Å": {"Br–Si": [2.22]}, "Bader_charges_e": {"the_kicked_Br": -0.64, "mean_of_the_atoms_that_hold_it": {"Si": 1.81}}, "the_slab's_gap_on_these_k_points_eV": 1.74}, "frozen_removal_energy": {"about": "The energy to take the kicked atoms far away with every atom frozen, theirs and the slab's, as single points on the r²SCAN structure. The slab and the free atoms are each neutral, and each the lowest that a few starting spins led to. The other methods start from r²SCAN's electronic states, and only rVV10 has long-range dispersion. Nothing relaxes, so it's more than a desorption energy.", "eV": {"r²SCAN": 3.55, "r²SCAN+rVV10": 3.68, "PBEsol": 3.77, "RPBE": 3.09, "HSE06": 3.47}, "the_methods": "agree that it costs energy", "spread_eV": 0.68, "spread_%_of_r²SCAN's": 19.2, "moments_in_r²SCAN_μB": {"free Br": 1, "the slab that is left": 1.0}}, "trials_in_r²SCAN": [{"kick_eV": 2.653, "outcome": "the Br turned back", "after_fs": 253, "steps_calculated": 66, "highest_rise_Å": 2.08, "gained_by_changes_of_spin_state_eV": 0.01, "drift_of_the_total_energy_%_of_the_kick": 0.8}, {"kick_eV": 2.828, "outcome": "the Br turned back", "after_fs": 821, "steps_calculated": 209, "highest_rise_Å": 2.82, "gained_by_changes_of_spin_state_eV": 0.02, "drift_of_the_total_energy_%_of_the_kick": 4.5}, {"kick_eV": 2.92, "outcome": "Br₃Si comes clear, but would fall back", "after_fs": 856, "steps_calculated": 220, "highest_rise_Å": 4.09, "kinetic_energy_along_the_normal_eV": 0.04, "binding_that_remains_eV": 0.06, "spare_eV": -0.04, "gained_by_changes_of_spin_state_eV": 0.03, "drift_of_the_total_energy_%_of_the_kick": 4.2}, {"kick_eV": 3.014, "outcome": "Br₃Si leaves", "after_fs": 550, "steps_calculated": 147, "highest_rise_Å": 3.99, "kinetic_energy_along_the_normal_eV": 0.16, "binding_that_remains_eV": 0.08, "spare_eV": 0.06, "gained_by_changes_of_spin_state_eV": 0.04, "drift_of_the_total_energy_%_of_the_kick": 1.9}, {"kick_eV": 3.425, "outcome": "Br₃Si leaves", "after_fs": 365, "steps_calculated": 99, "highest_rise_Å": 4.22, "kinetic_energy_along_the_normal_eV": 0.58, "binding_that_remains_eV": 0.06, "spare_eV": 0.53, "gained_by_changes_of_spin_state_eV": 0.03, "drift_of_the_total_energy_%_of_the_kick": -0.8}, {"kick_eV": 4.422, "outcome": "Br₃Si leaves", "after_fs": 334, "steps_calculated": 91, "highest_rise_Å": 4.29, "kinetic_energy_along_the_normal_eV": 1.02, "binding_that_remains_eV": 0.04, "spare_eV": 0.96, "gained_by_changes_of_spin_state_eV": 0.03, "drift_of_the_total_energy_%_of_the_kick": 0.5}, {"kick_eV": 5.269, "outcome": "Br₃Si leaves", "after_fs": 318, "steps_calculated": 89, "highest_rise_Å": 4.34, "kinetic_energy_along_the_normal_eV": 1.25, "binding_that_remains_eV": 0.04, "spare_eV": 1.2, "gained_by_changes_of_spin_state_eV": 0.03, "drift_of_the_total_energy_%_of_the_kick": 0.8}], "the_slowest_flight_that_left": {"about": "In r²SCAN, after the kick of 3.014 eV. The rise, the kinetic energy and the pull are along the normal, for the centre of mass of the kicked atoms with any ligands that hung on them, less any that have broken away. Their moment is that within the PAW spheres, which hold only part of it.", "columns": ["fs", "rise_Å", "kinetic_energy_eV", "the_cell's_potential_energy_eV", "pull_back_eV_per_Å", "moment_μB"], "rows": [[21.94, 0.57, 2.48, 0.41, 1.55, 0.0], [41.2, 1.01, 1.72, 0.79, 1.85, 0.0], [72.99, 1.55, 0.84, 1.51, 1.1, 0.0], [112.74, 2.02, 0.35, 2.09, 1.45, 0.0], [220.06, 2.51, 0.21, 2.38, -0.14, 0.06], [295.57, 3.02, 0.15, 2.17, 0.57, 0.08], [375.07, 3.52, 0.17, 2.43, 1.31, 0.12]], "hardest_pull_eV_per_Å": 1.85, "at_a_rise_of_Å": 1.01, "as_Br₃Si_comes_clear": {"angle_from_the_normal_deg": 34, "kinetic_energy_of_its_sideways_motion_eV": 0.07, "kinetic_energy_of_its_rotation_and_vibration_eV": 0.29, "kinetic_energy_of_the_slab_eV": 0.11, "largest_move_of_an_atom_of_the_slab_Å": 0.47}}, "least_energy_of_a_particle_that_could_give_the_kick": {"about": "By the kinematics of one elastic head-on collision, from the r²SCAN threshold. They hold only for one direct hit from behind the atom, as by an electron that has crossed a thin foil, and aren't thresholds for a plasma's ions.", "an_ion_eV": {"He": 16.3, "Ne": 4.59, "Ar": 3.32, "Kr": 2.96, "Xe": 3.14}, "an_electron_keV": 98.1}, "tests_of_the_method": {"The frozen removal energy in r²SCAN on a Γ-centred 3×3 mesh": {"eV": 3.55, "difference_eV": 0.0, "difference_%": 0.0}}, "structure": {"about": "In Å, with atoms counted from 0.", "cell": [[10.872, 0.0, 0.0], [0.0, 10.872, 0.0], [0.0, 0.0, 27.2]], "symbols": ["Si", "Si", "Si", "Si", "Si", "Si", "Si", "Si", "Si", "Si", "Si", "Si", "Si", "Si", "Si", "Si", "H", "H", "H", "H", "H", "H", "H", "H", "H", "H", "H", "H", "H", "H", "H", "H", "Si", "Si", "Si", "Si", "Si", "Si", "Si", "Si", "Si", "Si", "Si", "Si", "Si", "Si", "Si", "Si", "Si", "Si", "Si", "Si", "Si", "Si", "Si", "Si", "Si", "Si", "Si", "Si", "Si", "Si", "Si", "Si", "Si", "Si", "Si", "Si", "Si", "Si", "Si", "Si", "Br", "Br", "Br", "Br", "Br", "Br", "Br", "Br", "Br", "Br", "Br", "Br"], "positions": [[5.436, 5.436, 2.928], [8.154, 8.154, 2.928], [5.436, 0.0, 2.928], [8.154, 2.718, 2.928], [0.0, 5.436, 2.928], [2.718, 8.154, 2.928], [0.0, 0.0, 2.928], [2.718, 2.718, 2.928], [9.513, 6.795, 4.287], [1.359, 9.513, 4.287], [9.513, 1.359, 4.287], [1.359, 4.077, 4.287], [4.077, 6.795, 4.287], [6.795, 9.513, 4.287], [4.077, 1.359, 4.287], [6.795, 4.077, 4.287], [4.622, 4.638, 2.007], [6.25, 6.233, 2.007], [7.356, 7.339, 2.007], [8.951, 8.968, 2.007], [4.644, 10.056, 2.0], [6.227, 0.815, 2.0], [7.338, 1.927, 2.0], [8.969, 3.509, 2.0], [0.791, 6.251, 2.0], [10.08, 4.62, 2.0], [3.533, 8.945, 2.0], [1.903, 7.362, 2.0], [0.814, 0.798, 2.007], [10.057, 10.074, 2.007], [1.92, 1.904, 2.007], [3.515, 3.532, 2.007], [8.145, 5.443, 5.592], [0.014, 8.148, 5.656], [8.122, 0.021, 5.674], [10.86, 2.709, 5.639], [2.703, 5.438, 5.63], [5.434, 8.172, 5.641], [2.763, 10.866, 5.624], [5.441, 2.692, 5.683], [1.38, 6.783, 7.033], [4.158, 9.585, 7.038], [1.39, 1.328, 6.941], [4.021, 4.056, 6.975], [6.818, 6.802, 6.941], [9.513, 9.529, 6.974], [6.775, 1.35, 7.146], [9.435, 4.065, 6.95], [-0.068, 5.384, 8.292], [2.787, 8.21, 8.31], [0.032, -0.005, 8.308], [2.662, 2.707, 8.358], [5.452, 5.398, 8.216], [8.176, 8.15, 8.31], [5.456, 10.867, 8.626], [8.149, 2.757, 8.471], [4.346, 6.961, 9.505], [7.107, 9.528, 9.913], [3.808, 1.348, 9.868], [6.659, 4.098, 9.752], [9.431, 6.675, 9.654], [1.326, 9.414, 9.684], [10.035, 1.814, 9.582], [0.763, 3.562, 9.464], [-0.312, 1.426, 14.084], [6.064, 7.682, 10.956], [2.031, 0.234, 11.127], [5.276, 2.714, 11.121], [7.639, 5.865, 10.943], [10.611, 8.209, 10.912], [9.055, 9.882, 11.432], [-0.32, 0.893, 11.698], [8.177, 5.296, 13.019], [4.47, 3.651, 12.96], [-2.239, 2.157, 14.881], [0.189, -0.403, 15.231], [6.736, 1.269, 12.006], [1.209, 2.892, 14.777], [2.951, 5.796, 10.77], [0.641, 3.993, 11.683], [8.206, 9.322, 13.427], [0.601, -3.332, 12.852], [5.128, -3.171, 12.978], [3.118, 10.614, 13.006]], "held_atoms": [0, 1, 2, 3, 4, 5, 6, 7, 8, 9, 10, 11, 12, 13, 14, 15, 16, 17, 18, 19, 20, 21, 22, 23, 24, 25, 26, 27, 28, 29, 30, 31], "kicked_atoms": [75], "direction_of_the_kick": [0, 0, 1], "moves_of_over_0.2_Å_by_the_end_of_the_trial_at_3.014_eV": {"Si 64": [-0.11, 0.7, 2.82], "Br 74": [-0.08, 0.78, 1.4], "Br 75": [-0.83, 2.56, 3.92], "Br 77": [0.37, -0.06, 1.82], "Br 79": [0.09, -0.15, 0.09], "Br 80": [0.22, 0.36, 0.12], "Br 82": [0.08, 0.3, -0.1], "Br 83": [-0.4, 0.11, 0.23]}}, "run_times": ["r²SCAN relaxation in VASP (84 atoms): 375 s on 32 vCPUs (AMD EPYC).", "single point in VASP (r²SCAN), 9 runs (80 to 84 atoms): 80 to 614 s each on 32 vCPUs (AMD EPYC, Intel Xeon).", "single points of a free atom or molecule in VASP, in several spin states (r²SCAN), 6 runs (1 to 4 atoms): 54 to 90 s each on 16 vCPUs (AMD EPYC, Intel Xeon).", "a leg of a r²SCAN trajectory in VASP, 15 runs (84 atoms): 1,132 to 4,615 s each on 32 vCPUs (AMD EPYC, Intel Xeon).", "single points in VASP (r²SCAN, r²SCAN+rVV10, PBEsol, RPBE), 2 runs (83 to 84 atoms): 145 to 307 s each on 32 vCPUs (AMD EPYC).", "single points of a free atom or molecule in VASP, in several spin states (r²SCAN, r²SCAN+rVV10, PBEsol, RPBE) (1 atoms): 83 s on 16 vCPUs (AMD EPYC).", "r²SCAN single point in VASP, with Bader's charges by critic2 (84 atoms): 143 s on 32 vCPUs (AMD EPYC).", "single points in VASP (r²SCAN, HSE06), 2 runs (83 to 84 atoms): 2,040 to 2,137 s each on 32 vCPUs (AMD EPYC).", "single points of a free atom or molecule in VASP, in several spin states (r²SCAN, HSE06) (1 atoms): 62 s on 16 vCPUs (Intel Xeon)."]}